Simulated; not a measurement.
{"formula": "AgCd2InS4", "space_group": "I-42m", "property": "relaxed structure and formation energy", "method": {"name": "r²SCAN+rVV10", "program": "dft", "known_error": "On compounds with a large volume per atom in our tests, it missed measured formation enthalpies by 0.06 eV per atom and volumes by 1.7% on average. Its competing phases and elements may have used one too. Put on one zero, their energies agreed within 0.13 meV per atom in nine of ten, but about one magnetic run in fifty ended in another state."}, "notes": ["A learned potential took the relaxation's first steps, and DFT finished it. No distortion of lower symmetry was looked for, except any that an order of spins or orbitals brings, so the crystal may be unstable against one.", "The hull is built from a list of measured and predicted phases of these elements, in the same method. Most of those were relaxed by a learned potential and then loosely by DFT, which in a few left the potential's cell as it was.", "In our tests the cohesive energies of 22 transition metals missed by 0.4 eV per atom on average, and a compound carries its elements' errors in proportion.", "r²SCAN+rVV10 puts Cu's and Ag's filled d levels too high, so such a compound's gap is typically 0.6 to 1.1 eV too narrow, and can close."], "values": {"formation_energy_eV_per_atom": -0.668, "energy_above_hull_meV_per_atom": 5, "cohesive_energy_eV_per_atom": 3.27, "band_gap_eV": 1.08, "gap_is_direct": true, "least_direct_gap_eV": 1.08, "density_g_per_cm3": 4.85, "volume_Å3_per_atom": 24.64, "magnetic_order": "none", "dimensions_of_bonding": 3, "is_polar": false, "nearest_neighbours_Å": {"In–S": 2.47, "Cd–S": 2.53, "Ag–S": 2.55}, "neighbours": {"Ag": "4 S at 2.55 Å [AgS₄ tetrahedron]", "Cd": "4 S at 2.53 Å [CdS₄ tetrahedron]", "In": "4 S at 2.47 Å [InS₄ tetrahedron]", "S": "1 In at 2.47 Å, 2 Cd at 2.53 Å and 1 Ag at 2.55 Å"}, "lowest_mixture_of_other_formulas": [{"formula": "CdIn2S4", "space_group": "Fd-3m", "share_of_atoms": 0.438, "formation_energy_eV_per_atom": -0.819, "structure_is_from": "the Materials Project"}, {"formula": "CdS", "space_group": "P6_3mc", "share_of_atoms": 0.375, "formation_energy_eV_per_atom": -0.786, "structure_is_from": "the Materials Project"}, {"formula": "Ag2S", "space_group": "P2_1/c", "share_of_atoms": 0.188, "formation_energy_eV_per_atom": -0.107, "structure_is_from": "the Materials Project"}], "energy_above_that_mixture_meV_per_atom": 5}, "structure": {"cell": {"a": 5.864, "c": 11.463}, "sites": [["Ag", "2a", 0, 0, 0], ["Cd", "4d", 0, 0.5, 0.25], ["In", "2b", 0, 0, 0.5], ["S", "8i", 0.2444, 0.2444, 0.377]], "relaxed_in": "r²SCAN+rVV10", "before_relaxation": {"source": "a calculated one from the Alexandria database", "space_group": "I-42m", "cell": {"a": 5.936, "c": 11.634}, "sites": [["Ag", "2a", 0, 0, 0], ["Cd", "4d", 0, 0.5, 0.25], ["In", "2b", 0, 0, 0.5], ["S", "8i", 0.2445, 0.2445, 0.3772]]}}, "notes_on_the_results": {"notes": ["Through its 4 S, Ag shares corners with 8 Cd and 4 In. Through its 4 S, Cd shares corners with 4 Ag, 4 Cd (Cd–S–Cd 110°) and 4 In. Through its 4 S, In shares corners with 4 Ag and 8 Cd.", "The formation energy is relative to fcc Ag, hcp Cd, fcc In and orthorhombic S₈.", "Another structure of this formula, one from the Materials Project in space group Cm, lies 23 meV per atom above the crystal.", "No moments survive from a start with parallel spins.", "The band gap is direct, at Γ."]}, "run_times": {"relaxation_and_ground_state": ["The learned potential PET-MAD, first guess at the structure, which DFT may not use (8 atoms): 13 s on 4 vCPUs (AMD EPYC).", "r²SCAN+rVV10 single point, 2 runs (8 atoms): 12 s (200 k-points) and 13 s (75 k-points, spin-polarised) on 4 vCPUs (AMD EPYC).", "r²SCAN+rVV10 relaxation (8 atoms, 75 k-points, 5 steps): 14 s on 4 vCPUs (AMD EPYC).", "r²SCAN+rVV10 single point with band energies, 2 runs (8 atoms, 75 k-points): 8 s (bands at 3 k-points) and 10 s (bands at 49 k-points) on 4 vCPUs (AMD EPYC).", "Together these used 4.7 vCPU-minutes."]}}